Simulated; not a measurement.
{"series": "Ru(cyclo[CCHCHCHCHCH])(chd)* → Ru(chd)* + cyclo[CCHCHCHCHCH]* (chd is 1,3-cyclohexadiene, C6H8), on the clean faces of conductors", "what_changes": "the face", "about": "These values are gathered from the members' own records, and the series may have further members that aren't given here. A pair of members is compared in the methods that have both. The methods disagree on it if two put it in opposite orders, each by more than any stated margin, and it's otherwise too close to tell if one is within that margin. Signs are counted likewise. A percentage is null where the mean size is within the margin. Agreement between methods doesn't show that they're right.", "quantities": [{"quantity": "the reaction's energy, in eV", "methods_and_checks": ["Plane-wave PAW DFT. rev-vdW-DF2 made the structures and vibrations, from starts that learned potentials proposed, and r²SCAN+rVV10, optB88-vdW and RPBE are single points on those structures. optB88-vdW is close kin to rev-vdW-DF2, so their agreement shows little, and RPBE has no dispersion, so it binds large fragments too weakly. A star marks what is adsorbed. Each fragment is alone in its cell on a clean face, where a film that grows is crowded and rough. Energies are electronic, with no zero-point energy unless they say so. Against 9 binding energies of H, O and small molecules on Ru, Rh and Ir, derived from measurements, the mean absolute error was 0.33 eV (29% of the mean size) in rev-vdW-DF2, 0.49 (43%) in r²SCAN+rVV10, 0.33 (29%) in optB88-vdW and 0.29 (25%) in RPBE. In rev-vdW-DF2, all of them were too strong. RPBE's error is mostly that of NH₃ and two alkanes, which it binds too weakly or not at all. In rev-vdW-DF2, 7 differences between them of over 0.2 eV (0.61 on average) were 25% off, and 100% had the right sign. So rev-vdW-DF2 missed our pass mark (0.2 eV and 25%, with differences under 50% off and 85% right in sign). Trends between faces are barely tested. No measured case had a halogen, a precursor or a large ligand, or was on Mo or a compound. In all 26 whole reactions that were checked against tabulated enthalpies (of metal halides, carbonyls and RuO₄), all four methods put the way from the gaseous precursor to the film too far uphill, by a mean 1.6 to 1.9 eV a molecule (47% to 57% of the mean size). Their spread doesn't show this error, and how it's shared among the steps is unknown."], "members": [{"member": "CsCl-type RuSi(110)", "rev-vdW-DF2": 0.22, "r²SCAN+rVV10": 0.14, "optB88-vdW": 0.18, "RPBE": -0.03}, {"member": "Ru(0001)", "note": "Ru(cyclo[CCHCHCHCHCH])(chd)* has a ring that lies on the slab, and holds its Ru by only one carbon, so it's well on the way to splitting.", "rev-vdW-DF2": 0.24, "r²SCAN+rVV10": 0.13, "optB88-vdW": 0.27, "RPBE": 0.13}, {"member": "Ru(10-11)", "note": "Ru(cyclo[CCHCHCHCHCH])(chd)* has a ring that lies on the slab, and holds its Ru by only one carbon, so it's well on the way to splitting. Ru(chd)* has a ring that lies on the slab, and holds its Ru by only one carbon, so it's well on the way to splitting.", "rev-vdW-DF2": -0.2, "r²SCAN+rVV10": -0.26, "optB88-vdW": -0.17, "RPBE": -0.03}, {"member": "Ru(10-15)", "note": "Ru(cyclo[CCHCHCHCHCH])(chd)* has a ring that lies on the slab, and holds its Ru by only one carbon, so it's well on the way to splitting.", "rev-vdW-DF2": -0.26, "r²SCAN+rVV10": -0.38, "optB88-vdW": -0.23, "RPBE": -0.25}, {"member": "RuAl(100)", "rev-vdW-DF2": 0.25, "r²SCAN+rVV10": 0.34, "optB88-vdW": 0.17, "RPBE": -0.4}, {"member": "RuAl(110)", "note": "Ru(cyclo[CCHCHCHCHCH])(chd)* has a ring that lies on the slab, and holds its Ru by only one carbon, so it's well on the way to splitting.", "rev-vdW-DF2": 0.4, "r²SCAN+rVV10": 0.39, "optB88-vdW": 0.45, "RPBE": 0.32}], "agreement": {"margin": 0.05, "all methods but RPBE": {"on_each_member's_sign": {"agree": 6, "disagree": 0}, "on_each_pair's_order": {"agree": 11, "disagree": 1, "too_close_to_tell": 3}}, "all methods": {"on_each_member's_sign": {"agree": 3, "disagree": 1, "too_close_to_tell": 2}, "on_each_pair's_order": {"agree": 8, "disagree": 4, "too_close_to_tell": 3}}, "r²SCAN+rVV10 against rev-vdW-DF2": {"on_each_member's_sign": {"agree": 6, "disagree": 0}, "on_each_pair's_order": {"agree": 11, "disagree": 0, "too_close_to_tell": 4}, "mean_difference": -0.0483, "mean_absolute_difference_as_percent_of_the_mean_size": 29.9, "mean_absolute_difference_in_changes_between_members_as_percent_of_their_mean_size": 29.3}, "optB88-vdW against rev-vdW-DF2": {"on_each_member's_sign": {"agree": 6, "disagree": 0}, "on_each_pair's_order": {"agree": 12, "disagree": 0, "too_close_to_tell": 3}, "mean_difference": 0.00333, "mean_absolute_difference_as_percent_of_the_mean_size": 16.6, "mean_absolute_difference_in_changes_between_members_as_percent_of_their_mean_size": 18.4}, "RPBE against rev-vdW-DF2": {"on_each_member's_sign": {"agree": 3, "disagree": 1, "too_close_to_tell": 2}, "on_each_pair's_order": {"agree": 9, "disagree": 2, "too_close_to_tell": 4}, "mean_difference": -0.152, "mean_absolute_difference_as_percent_of_the_mean_size": 80.9, "mean_absolute_difference_in_changes_between_members_as_percent_of_their_mean_size": 105.1}}}, {"quantity": "the barrier, as the rise from the reactants to the highest of them, the top and the products, in eV", "methods_and_checks": ["Plane-wave PAW DFT. rev-vdW-DF2 made the structures and vibrations, from starts that learned potentials proposed, and r²SCAN+rVV10, optB88-vdW and RPBE are single points on those structures. optB88-vdW is close kin to rev-vdW-DF2, so their agreement shows little, and RPBE has no dispersion, so it binds large fragments too weakly. A star marks what is adsorbed. Each fragment is alone in its cell on a clean face, where a film that grows is crowded and rough. Energies are electronic, with no zero-point energy unless they say so. Against 15 barriers of small molecules on Ru, Rh, Ir and NiAl, derived from measurements (three are those of functionals that match molecular beams, one of them RPBE), the mean absolute error was 0.41 eV (46% of the mean size) in rev-vdW-DF2, 0.50 (55%) in r²SCAN+rVV10, 0.35 (39%) in optB88-vdW and 0.16 (18%) in RPBE. On average rev-vdW-DF2 put the 7 from the gas 0.56 eV (77%) too low, the 5 splittings on the surface 0.29 eV (31%) too low and the 3 recombinations 0.28 eV (22%) too high. In rev-vdW-DF2, 29 differences between them of over 0.2 eV (0.87 on average) were 58% off, and 86% had the right sign. So rev-vdW-DF2 missed our pass mark (0.2 eV and 25%, with differences under 50% off and 85% right in sign). RPBE met it. Trends between faces are barely tested. No measured case had a halogen, a precursor or a large ligand, or was on Mo or a silicide. In all 26 whole reactions that were checked against tabulated enthalpies (of metal halides, carbonyls and RuO₄), all four methods put the way from the gaseous precursor to the film too far uphill, by a mean 1.6 to 1.9 eV a molecule (47% to 57% of the mean size). Their spread doesn't show this error, and how it's shared among the steps is unknown."], "members": [{"member": "CsCl-type RuSi(110)", "rev-vdW-DF2": 0.87, "r²SCAN+rVV10": 0.92, "optB88-vdW": 0.76, "RPBE": 0.56}, {"member": "Ru(0001)", "note": "Ru(cyclo[CCHCHCHCHCH])(chd)* has a ring that lies on the slab, and holds its Ru by only one carbon, so it's well on the way to splitting.", "rev-vdW-DF2": 0.53, "r²SCAN+rVV10": 0.49, "optB88-vdW": 0.53, "RPBE": 0.45}, {"member": "Ru(10-11)", "note": "Ru(cyclo[CCHCHCHCHCH])(chd)* has a ring that lies on the slab, and holds its Ru by only one carbon, so it's well on the way to splitting. Ru(chd)* has a ring that lies on the slab, and holds its Ru by only one carbon, so it's well on the way to splitting.", "rev-vdW-DF2": 0.66, "r²SCAN+rVV10": 0.72, "optB88-vdW": 0.65, "RPBE": 0.63}, {"member": "Ru(10-15)", "note": "Ru(cyclo[CCHCHCHCHCH])(chd)* has a ring that lies on the slab, and holds its Ru by only one carbon, so it's well on the way to splitting.", "rev-vdW-DF2": 1.41, "r²SCAN+rVV10": 1.57, "RPBE": 1.06}, {"member": "RuAl(100)", "note": "On a rigid slab the saddle has no imaginary mode, so its lowest one is left out of the rates.", "rev-vdW-DF2": 0.87, "r²SCAN+rVV10": 1.04, "optB88-vdW": 0.87, "RPBE": 0.93}, {"member": "RuAl(110)", "note": "Ru(cyclo[CCHCHCHCHCH])(chd)* has a ring that lies on the slab, and holds its Ru by only one carbon, so it's well on the way to splitting.", "r²SCAN+rVV10": 1.37, "optB88-vdW": 1.29, "RPBE": 1.21}]}]}